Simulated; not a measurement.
{"formula": "BaPd3As2", "space_group": "C2/m", "property": "plasma frequency and Fermi velocity", "method": {"name": "r²SCAN", "program": "The DFT code and BoltzTraP2 26.3.1", "known_error": "In our tests on 28 metals, its plasma frequencies missed the measured ones by 13% in the median and were mostly too high, most of all in the magnets Fe and FeSn, at 1.7 and 2.6 times the measured."}, "notes": ["BoltzTraP2 interpolated the bands from 1897 irreducible k-points. The sums over the Fermi surface are at 300 K, without spin–orbit coupling. The plasma frequency is Drude's, unscreened. All electrons are taken to have one mean free path λ, which isn't calculated. Correlations that make electrons heavier are left out."], "structure": {"cell": {"a": 16.014, "b": 4.192, "c": 7.903, "beta": 113.36}, "sites": [["Ba", "4i", 0.1536, 0, 0.0683], ["Pd", "4i", 0.0469, 0, 0.3728], ["Pd", "4i", 0.315, 0, 0.5587], ["Pd", "4i", 0.4102, 0, 0.3328], ["As", "4i", 0.1838, 0, 0.6621], ["As", "4i", 0.4781, 0, 0.813]], "relaxed_in": "r²SCAN", "starting_structure": "a calculated one from the Alexandria database"}, "values": {"plasma_frequency_eV": 2.91, "rms_fermi_velocity_1e5_m_per_s": 3.71, "resistivity_times_mean_free_path_1e-16_ohm_m2": 22.7, "lowest_plasma_frequency_eV": 2.26, "highest_plasma_frequency_eV": 3.68, "resistivity_times_mean_free_path_along_best_axis_1e-16_ohm_m2": 15.2, "resistivity_times_mean_free_path_along_worst_axis_1e-16_ohm_m2": 33.4}, "ground_state": {"method": "r²SCAN", "program": "dft", "energy_above_hull_meV_per_atom": 40, "magnetic_order": "none"}, "notes_on_the_results": {"notes": ["The plasma frequency is 3.68 eV along b, 2.59 at 26° from the normal to the ab plane and 2.26 at 5° from [10−1], with a root mean square of 2.91. On their own k-mesh, these sums have 0.48 states per eV and atom at the Fermi level.", "The resistivity times λ is 15.2 × 10⁻¹⁶ Ω m² along b, 27.4 at 29° from [101] and 33.4 at 10° from [10−1], with a harmonic mean of 22.7."]}, "run_times": {"this_property": ["r²SCAN single point with band energies, 8 runs (12 atoms, 200 k-points): from 17 s (bands at 112 k-points) to 42 s (bands at 948 k-points) on 16 vCPUs (AMD EPYC), summing to 4.0 min.", "BoltzTraP2, band interpolation and Boltzmann transport, 4 runs (12 atoms): from 4 s (8 bands, 112 irreducible k-points) to 23 s (7 bands, 1,897 irreducible k-points) on 4 vCPUs (AMD EPYC), summing to 38 s.", "Together these used 67 vCPU-minutes."]}}